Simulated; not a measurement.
{"material": "amorphous SiO₂/largely crystalline HfO₂ with an oxide layer of 75% Al and 25% Nb", "family": "dipole layers between amorphous silica and largely crystalline hafnia", "design": {"dopant": "Nb", "codopant": "Al", "share": 75}, "added_cations_1e14_per_cm2": {"Al": 5.44, "Nb": 1.81}, "method": "Learned potentials made this structure. NEP89 quenched the two films, and PET-MAD relaxed them, and then, with every mass set to 25 u, melted the middle of the stack at 5000 K, held it at 3200 K for 4.5 ps, cooled it to 1400 K in 9 ps and then to 100 K, and relaxed it. r²SCAN at 500 eV (PAW, Γ point, dipole correction) then relaxed it for up to 12 steps, towards 0.12 eV/Å. Atoms tagged 0 stayed where the potentials put them, and those tagged 2 moved as one body. The undoped stacks' and crystalline oxides' values were calculated beforehand in the DFT code, with the same PAW files. A threshold shift is the vacuum step of a blank, which is the same stack with a layer of HfO₂, less this stack's.", "check_against_measurements": "This method missed its check: for six elements, differences between mean shifts were 0.32 V off, where 0.25 was allowed and predicting no change gives 0.44. That supports a large change's direction, and not its size. The other quantities are unchecked. Measured with Al alone, in other stacks: +40 mV for each 10¹⁴/cm² (Suarez-Segovia et al., IEEE Electron Device Letters), and +0.12 V for 0.56 nm of its oxide (Zheng et al., IEEE Transactions on Electron Devices, 2022). No measured shift was compared for Nb.", "limits": "There is no silicon channel, gate metal or fixed charge, and the layer was put at the interface by hand. The potentials have no explicit long-range electrostatics. PET-MAD's energies favour large dipoles more than r²SCAN's do, so it probably exaggerates differences between layers. The slab's free faces can set its gap. The melt's height is fixed by an assumed volume for each oxide, which the added thickness mostly repeats.", "note": "This is one small glass. Its step scatters from glass to glass by 0.6 to 1.2 V, depending on the layer, so only the mean of many is a prediction. A state's shares are as the DFT code divides it among the atoms, and another division would give other shares.", "zero_of_the_shifts": "The blank only adds HfO₂ to HfO₂, which should shift nothing, yet its vacuum step lies 0.26 ± 0.05 V from that of the stack with no layer, for an unknown cause. So the zero of these shifts is unsure by about that much, and those from the blank were mostly more negative than the measured ones.", "threshold_shift_of_all_cells_V": {"mean": 0.291, "standard_error": 0.074, "cells": 128, "mean_from_the_stack_with_no_layer": 0.556}, "r2SCAN": {"vacuum_step_hafnia_less_silica_eV": -2.716, "slab_gap_eV": 3.092, "highest_filled_state_shares": {"O": 0.95, "Si": 0.03, "Hf": 0.0, "Al": 0.01, "Nb": 0.0}, "lowest_empty_state_shares": {"O": 0.33, "Si": 0.0, "Hf": 0.1, "Al": 0.0, "Nb": 0.56}, "threshold_shift_V": 1.766, "largest_force_left_eV_per_angstrom": 0.083, "dopants": {"Al": {"effective_coordination_number": 3.98, "oxygen_bond_angstrom": 1.787, "share_of_its_oxygens_on_Si": 0.55, "share_of_its_oxygens_on_Hf": 0.5}, "Nb": {"effective_coordination_number": 5.17, "oxygen_bond_angstrom": 1.953, "share_of_its_oxygens_on_Si": 0.17, "share_of_its_oxygens_on_Hf": 0.67}}, "Si_O_Si_bridges": 40, "oxygens_on_one_Si": 16, "O_O_bonds": 0}, "structure_from_the_learned_potentials": {"cell_angstrom": [10.5, 10.5, 29.0], "elements": "O O O O Si O O Si O O O Si O O Si O O Si O O O O O O O O O O Si O Si O Si O O Si O Si O O O O Si O Si O O Si O O Si Si Si O O Si O O O O O Si Si O Si Si O Si Si Si O O O O O O O O O O Hf Hf Hf Hf Hf O Hf O O Hf Hf O O O O O O O O Hf O O O Hf Hf O Hf O O Hf Hf O Hf O O Hf O O O O O O Hf O O Hf Hf Hf O O Hf Hf Hf O Hf O O O O O O O O O Al O Nb O Al O O O O Al O Al O O Nb Al O Al O O O O", "tags": "0100001010110000100011001011011001110111011010101010100011111110001101102121212122212111221212222211221212211112222121111221121121112222111112211111111111111111111111", "positions_angstrom": [[1.927, 1.31, 7.794], [8.881, 8.719, 16.352], [3.949, 4.829, 6.023], [0.362, 1.265, 5.673], [1.901, 1.433, 6.161], [4.692, 8.739, 5.539], [3.083, 7.784, 12.408], [2.369, 4.428, 6.153], [1.791, 2.204, 12.219], [0.579, 6.617, 7.597], [0.586, 6.461, 12.075], [3.816, 4.73, 12.257], [9.398, 4.539, 7.374], [5.057, 4.369, 8.224], [8.849, 8.543, 6.219], [2.846, 0.21, 5.647], [1.462, 7.865, 10.043], [0.757, 1.27, 8.911], [10.086, 7.746, 5.498], [2.122, 8.178, 6.018], [9.463, 0.21, 20.011], [9.444, 7.24, 10.098], [7.41, 8.107, 5.586], [7.438, 3.297, 8.599], [6.488, 4.373, 10.755], [5.612, 6.641, 6.833], [4.592, 8.009, 9.883], [3.042, 9.959, 10.88], [5.364, 5.053, 6.793], [9.42, 3.175, 13.031], [5.24, 2.031, 13.193], [6.166, 9.104, 7.657], [8.04, 3.655, 7.122], [2.81, 4.343, 11.047], [0.386, 5.246, 9.713], [8.186, 7.468, 9.138], [9.86, 1.13, 8.106], [2.011, 4.882, 14.792], [4.844, 0.896, 12.137], [0.941, 2.606, 9.815], [2.357, 2.89, 5.6], [8.363, 9.339, 12.503], [7.85, 9.958, 16.432], [6.804, 4.389, 6.312], [2.22, 2.829, 10.805], [1.598, 4.3, 7.609], [5.718, 8.552, 12.158], [5.981, 8.136, 6.349], [7.011, 4.83, 13.76], [1.528, 5.65, 5.398], [4.15, 0.624, 10.707], [9.491, 1.085, 6.519], [6.531, 4.552, 9.185], [8.904, 10.156, 6.067], [3.611, 9.394, 7.845], [0.962, 7.053, 6.08], [4.721, 1.636, 14.687], [0.762, 10.444, 9.81], [7.334, 8.516, 10.071], [3.458, 1.982, 10.191], [7.325, 6.045, 8.884], [7.322, 8.357, 11.733], [4.447, 7.727, 11.536], [8.875, 8.168, 7.793], [4.966, 9.235, 8.736], [0.256, 5.11, 8.112], [4.837, 6.016, 11.869], [0.385, 6.684, 10.509], [3.306, 9.262, 6.246], [1.555, 9.356, 10.682], [5.197, 0.09, 9.599], [8.444, 2.309, 6.299], [2.488, 6.563, 23.54], [2.574, 0.107, 19.927], [2.484, 1.314, 23.542], [2.708, 4.629, 16.208], [5.986, 9.003, 23.598], [2.437, 2.631, 19.62], [4.233, 1.353, 21.588], [0.66, 10.435, 18.165], [9.487, 5.192, 22.068], [4.236, 2.606, 23.172], [0.737, 7.855, 23.17], [7.797, 6.509, 19.498], [7.735, 7.856, 23.17], [0.695, 5.331, 17.919], [0.725, 6.705, 19.415], [0.822, 2.82, 17.675], [7.735, 1.356, 21.587], [0.736, 2.605, 23.171], [0.633, 1.612, 19.371], [2.487, 9.004, 23.602], [0.169, 8.499, 14.287], [0.738, 4.077, 21.782], [0.732, 1.355, 21.586], [2.487, 3.755, 23.6], [9.485, 6.56, 23.54], [7.733, 6.606, 21.585], [6.271, 7.683, 18.798], [2.46, 4.11, 18.087], [5.984, 6.562, 23.54], [9.486, 3.751, 23.593], [9.399, 7.918, 19.215], [2.489, 10.442, 22.073], [7.262, 5.292, 15.597], [5.986, 1.313, 23.542], [5.986, 5.192, 22.069], [4.347, 5.186, 18.198], [9.557, 5.468, 19.944], [7.578, 1.335, 19.434], [4.176, 1.438, 19.51], [7.736, 9.329, 21.782], [5.986, 10.442, 22.072], [9.487, 9.0, 23.593], [5.987, 3.754, 23.597], [9.641, 4.019, 17.54], [4.234, 6.603, 21.583], [5.927, 2.802, 19.787], [7.687, 4.894, 18.107], [6.01, 5.472, 19.976], [2.463, 7.93, 19.743], [4.236, 4.077, 21.783], [4.236, 7.854, 23.17], [10.08, 0.945, 13.773], [3.9, 0.242, 17.699], [7.737, 2.606, 23.171], [5.216, 1.282, 16.538], [4.253, 6.763, 19.439], [4.236, 9.327, 21.783], [2.46, 5.436, 19.824], [10.423, 7.388, 15.951], [2.474, 9.314, 18.303], [9.488, 10.442, 22.07], [0.74, 9.328, 21.784], [2.487, 5.192, 22.07], [7.736, 4.078, 21.781], [8.679, 3.304, 15.831], [4.003, 8.006, 17.721], [5.967, 3.966, 16.358], [5.913, 0.218, 19.931], [6.311, 6.917, 16.058], [9.486, 1.31, 23.543], [0.735, 6.603, 21.586], [9.254, 2.634, 19.069], [1.403, 7.595, 13.113], [6.868, 2.06, 13.299], [8.452, 2.222, 14.247], [7.958, 0.606, 15.341], [9.642, 9.564, 18.619], [6.198, 9.714, 16.535], [4.752, 3.47, 12.652], [0.827, 9.266, 12.139], [1.003, 7.957, 17.581], [6.672, 5.397, 12.149], [8.228, 10.424, 17.968], [5.686, 8.089, 17.15], [4.236, 2.699, 17.787], [6.724, 1.96, 17.653], [5.876, 3.991, 18.258], [9.934, 9.722, 13.174], [9.22, 5.821, 16.188], [0.536, 2.493, 13.326], [3.072, 5.114, 13.601], [1.05, 3.626, 14.534], [7.611, 6.816, 12.065], [1.332, 6.41, 14.759]]}, "structure_after_r2SCAN": {"cell_angstrom": [10.5, 10.5, 29.0], "elements": "O O O O Si O O Si O O O Si O O Si O O Si O O O O O O O O O O Si O Si O Si O O Si O Si O O O O Si O Si O O Si O O Si Si Si O O Si O O O O O Si Si O Si Si O Si Si Si O O O O O O O O O O Hf Hf Hf Hf Hf O Hf O O Hf Hf O O O O O O O O Hf O O O Hf Hf O Hf O O Hf Hf O Hf O O Hf O O O O O O Hf O O Hf Hf Hf O O Hf Hf Hf O Hf O O O O O O O O O Al O Nb O Al O O O O Al O Al O O Nb Al O Al O O O O", "tags": "0100001010110000100011001011011001110111011010101010100011111110001101102121212122212111221212222211221212211112222121111221121121112222111112211111111111111111111111", "positions_angstrom": [[1.927, 1.31, 7.794], [8.724, 8.718, 16.282], [3.949, 4.829, 6.023], [0.362, 1.265, 5.673], [1.901, 1.433, 6.161], [4.692, 8.739, 5.539], [3.063, 7.839, 12.411], [2.369, 4.428, 6.153], [1.788, 2.273, 12.172], [0.579, 6.617, 7.597], [0.572, 6.48, 12.057], [3.76, 4.781, 12.176], [9.398, 4.539, 7.374], [5.057, 4.369, 8.224], [8.849, 8.543, 6.219], [2.846, 0.21, 5.647], [1.458, 7.863, 10.026], [0.757, 1.27, 8.911], [10.086, 7.746, 5.498], [2.122, 8.178, 6.018], [9.239, 0.161, 19.82], [9.426, 7.276, 10.112], [7.41, 8.107, 5.586], [7.438, 3.297, 8.599], [6.448, 4.384, 10.732], [5.612, 6.641, 6.833], [4.579, 8.027, 9.882], [3.022, 9.976, 10.818], [5.364, 5.053, 6.793], [9.304, 3.162, 12.87], [5.131, 2.063, 13.089], [6.166, 9.104, 7.657], [8.04, 3.655, 7.122], [2.778, 4.4, 10.948], [0.356, 5.256, 9.712], [8.178, 7.475, 9.125], [9.86, 1.13, 8.106], [1.897, 4.917, 14.66], [4.784, 0.913, 12.049], [0.902, 2.622, 9.793], [2.357, 2.89, 5.6], [8.324, 9.391, 12.448], [7.665, 9.951, 16.257], [6.804, 4.389, 6.312], [2.201, 2.877, 10.74], [1.598, 4.3, 7.609], [5.692, 8.589, 12.146], [5.981, 8.136, 6.349], [6.914, 4.813, 13.668], [1.528, 5.65, 5.398], [4.108, 0.654, 10.618], [9.491, 1.085, 6.519], [6.526, 4.556, 9.163], [8.904, 10.156, 6.067], [3.611, 9.394, 7.845], [0.962, 7.053, 6.08], [4.54, 1.654, 14.548], [0.732, 10.452, 9.814], [7.304, 8.522, 10.045], [3.425, 2.018, 10.113], [7.324, 6.051, 8.888], [7.288, 8.389, 11.7], [4.422, 7.766, 11.526], [8.875, 8.168, 7.793], [4.966, 9.235, 8.736], [0.256, 5.11, 8.112], [4.796, 6.061, 11.823], [0.364, 6.695, 10.49], [3.306, 9.262, 6.246], [1.543, 9.358, 10.647], [5.191, 0.115, 9.558], [8.444, 2.309, 6.299], [2.254, 6.541, 23.351], [2.345, 0.074, 19.746], [2.25, 1.292, 23.354], [2.566, 4.589, 16.072], [5.752, 8.981, 23.41], [2.206, 2.592, 19.45], [3.999, 1.331, 21.4], [0.433, 10.402, 17.978], [9.253, 5.17, 21.88], [4.002, 2.585, 22.984], [0.503, 7.833, 22.982], [7.578, 6.5, 19.311], [7.501, 7.834, 22.982], [0.509, 5.316, 17.746], [0.515, 6.685, 19.238], [0.59, 2.797, 17.514], [7.501, 1.334, 21.399], [0.502, 2.583, 22.983], [0.399, 1.573, 19.184], [2.253, 8.982, 23.414], [0.077, 8.547, 14.23], [0.504, 4.055, 21.594], [0.498, 1.333, 21.398], [2.253, 3.733, 23.412], [9.251, 6.538, 23.352], [7.5, 6.584, 21.397], [6.057, 7.673, 18.614], [2.239, 4.078, 17.93], [5.75, 6.54, 23.352], [9.252, 3.729, 23.405], [9.184, 7.896, 19.039], [2.255, 10.42, 21.885], [7.075, 5.274, 15.498], [5.752, 1.292, 23.354], [5.752, 5.17, 21.881], [4.115, 5.166, 18.051], [9.331, 5.439, 19.746], [7.36, 1.312, 19.256], [3.945, 1.403, 19.328], [7.502, 9.307, 21.594], [5.752, 10.42, 21.884], [9.253, 8.978, 23.405], [5.753, 3.732, 23.409], [9.434, 4.016, 17.408], [4.0, 6.582, 21.395], [5.702, 2.787, 19.63], [7.455, 4.878, 17.934], [5.795, 5.457, 19.793], [2.25, 7.915, 19.572], [4.002, 4.055, 21.594], [4.002, 7.832, 22.982], [10.036, 0.988, 13.664], [3.683, 0.219, 17.521], [7.503, 2.585, 22.982], [4.999, 1.287, 16.382], [4.036, 6.755, 19.252], [4.002, 9.305, 21.595], [2.234, 5.416, 19.662], [10.256, 7.362, 15.807], [2.259, 9.293, 18.121], [9.254, 10.42, 21.882], [0.506, 9.306, 21.595], [2.253, 5.17, 21.882], [7.502, 4.056, 21.593], [8.517, 3.292, 15.714], [3.8, 7.994, 17.546], [5.746, 3.939, 16.208], [5.682, 0.194, 19.753], [6.129, 6.91, 15.914], [9.253, 1.288, 23.355], [0.501, 6.581, 21.397], [9.03, 2.608, 18.928], [1.365, 7.644, 13.072], [6.752, 2.08, 13.219], [8.354, 2.222, 14.109], [7.875, 0.58, 15.169], [9.405, 9.528, 18.388], [6.015, 9.714, 16.338], [4.664, 3.507, 12.574], [0.818, 9.28, 12.11], [0.809, 7.926, 17.428], [6.628, 5.441, 12.079], [7.992, 10.433, 17.798], [5.48, 8.1, 16.967], [4.014, 2.68, 17.635], [6.496, 1.952, 17.496], [5.648, 3.976, 18.105], [9.898, 9.769, 13.091], [9.021, 5.826, 16.067], [0.445, 2.538, 13.181], [2.996, 5.164, 13.51], [0.878, 3.72, 14.371], [7.576, 6.856, 12.07], [1.251, 6.457, 14.688]]}, "run_times": ["melt and quench of 2 cells with the learned potential PET-MAD, 64 runs (166 atoms): 2,433 to 7,485 s each on 4 vCPUs (AMD EPYC, Intel Xeon).", "r²SCAN relaxation, 128 runs (166 atoms): 93 to 1,123 s each on 16 vCPUs (AMD EPYC, Intel Xeon).", "HSE06 single point, 4 runs (166 atoms): 483 to 681 s each on 16 vCPUs (AMD EPYC)."]}